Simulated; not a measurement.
{"formula": "Cu2MgO3", "space_group": "Pmmn", "property": "orbital make-up of the electronic states", "method": {"name": "r²SCAN, with Löwdin's projections of the states", "program": "our DFT code", "known_error": "In our tests on 61 crystals, our DFT code and VASP agreed within 0.05 eV on a centre and 1 point on a share nine times in ten, but another choice of orbitals often changes a share by 10 to 60% of itself, and typically moves a centre by 0.1 eV, or by 0.3 for an early metal's d and 0.7 for a metal's p."}, "notes": ["Our DFT code projects the states on free atoms' orbitals, made orthogonal by Löwdin's method, and our own script averages over energy, so counts and shares are approximate.", "A shell's centre is the mean energy of the middle 80% of its filled states, over all its element's atoms, and its marks are the means around their 10% and 90% points. Its count includes its share of the bonds, so a formally empty shell has one too.", "What a shell has below the lowest energy that is counted, as in the 2s bands of N, O and F, is left out, so its count can be short.", "Energies are from the valence-band top, and states are counted down to −12 eV. A shell may have gaps between its marks, so its centre is a mean and needn't be a level. Weight in a distant band can pull a mark far out, and the centre too.", "The shares of the highest filled and the lowest empty state are means over any states that are degenerate with them. Those within 0.3 eV can differ, since a flatter band nearby can outweigh that state.", "The rest of the states lies in shells that aren't named, such as most elements' outer s, or in no orbital, as between the atoms. Most metals' empty p shells aren't projected on, so their neighbours' counts and shares take in part of that weight.", "The remaining notes are on the crystal's structure and ground state.", "r²SCAN can choose the wrong magnetic order, or give one to a crystal that really has none."], "caution": "The crystal's structure or ground state is in some doubt; see the notes after the results.", "structure": {"origin_choice": 2, "cell": {"a": 4.001, "b": 9.381, "c": 3.184}, "sites": [["Cu", "4e", 0.25, 0.5867, 0.1652], ["Mg", "2a", 0.25, 0.25, 0.3809], ["O", "2b", 0.25, 0.75, 0.5238], ["O", "4e", 0.25, 0.0969, 0.8892]], "relaxed_in": "r²SCAN", "starting_structure": "a measured one from the Crystallography Open Database"}, "values": {"filled_shells": {"Cu 3d": {"electrons_per_atom": 9.3, "centre_eV": -2.27, "lower_mark_eV": -4.9, "upper_mark_eV": -0.9}, "O 2p": {"electrons_per_atom": 5.3, "centre_eV": -3.7, "lower_mark_eV": -6.0, "upper_mark_eV": -0.9}}, "shares_within_0.3_eV_of_the_valence_band_top_percent": {"O 2p": 52, "Cu 3d": 43, "the rest": 5}, "shares_within_0.3_eV_of_the_conduction_band_bottom_percent": {"Cu 3d": 58, "O 2p": 36, "the rest": 5}, "shares_of_the_highest_filled_state_percent": {"O 2p": 57, "Cu 3d": 40, "the rest": 3}, "shares_of_the_lowest_empty_state_percent": {"Cu 3d": 59, "O 2p": 34, "the rest": 7}}, "ground_state": {"method": "r²SCAN", "program": "our DFT code", "energy_above_hull_meV_per_atom": 35, "magnetic_order": "antiferromagnetic"}, "notes_on_the_results": {"notes": ["The remaining notes are on the crystal's structure and ground state.", "Without a U, the gap in r²SCAN of a compound with moments on an open d shell can be several times too narrow."]}, "run_times": {"this_property": ["Our DFT code, r²SCAN single point with density of states (24 atoms, 96 k-points, 816-point k-mesh for the density of states, spin-polarised): 76 s on 16 vCPUs (Intel Xeon)."]}}